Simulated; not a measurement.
{"formula": "Ba6Pt2S", "space_group": "R-3", "property": "optical response and colour of a metal", "method": {"name": "r²SCAN", "program": "dft", "known_error": "In our tests on 21 metals, its reflectance near 633 nm missed the measured one by 4 percentage points in the median, but by 19 to 28 in copper, TiN and AuAl₂, and in an earlier test by 38 in VN."}, "notes": ["The spectrum is that of independent particles, without local fields or spin–orbit coupling. The free electrons' damping isn't calculated, but taken as 0.1 eV. The transitions between bands are smeared by 0.1 eV, and their lifetimes, which would smooth peaks and dips, are left out.", "A reflectance is a flat surface's at normal incidence, and the colour is that of its mirror reflection in daylight. They and ε are means over polarisations. The film is free-standing and has that mean ε, and the sunlight is AM1.5G. The sphere is far smaller than the wavelength, and a value for a range is a mean over photon energy. The dip is the lowest clear local minimum from 390 to 750 nm, and its place is only rough.", "The lowest plasmon is taken as the first energy at which ε₁ rises through zero with an ε₂ under 2, or under 5 if that zero is sharp. The strongest peak of energy loss can lie far higher. Over 8 eV ε₁ often grazes zero, so the plasmon can be many eV wide, and another zero could have counted. Its energy hasn't been tested against measurement."], "structure": {"cell": {"a": 7.92, "c": 23.165}, "sites": [["Ba", "18f", 0.012, 0.3133, 0.9116], ["Pt", "6c", 0, 0, 0.1745], ["S", "3a", 0, 0, 0]], "relaxed_in": "r²SCAN", "starting_structure": "a calculated one from the Alexandria database"}, "values": {"unscreened_plasma_energy_of_free_electrons_eV": 2.09, "least_unscreened_plasma_energy_over_polarisations_eV": 2.01, "polarisation_of_plasmon_and_onset": "none, as they are those of the mean ε", "lowest_plasmon_eV": 8.45, "interband_onset_eV": null, "reflectance_percent": {"450 nm": 14, "550 nm": 27, "633 nm": 34, "650 nm": 37}, "permittivity_at_633_nm": {"ε1": -0.82, "ε2": 4.6}, "dip_in_reflectance": {"wavelength_nm": 470, "reflectance_percent": 12}, "interband_ε2": {"0.5 eV": 26, "0.75 eV": 18, "1 eV": 14, "1.25 eV": 11, "1.5 eV": 8.5, "2 eV": 4.6, "3 eV": 4.2, "5 eV": 3.6}, "plasmonic_quality_−ε1/ε2_at_633_nm": 0.18, "colour_CIELAB": {"L*": 58, "a*": 10, "b*": 23, "C*": 25}, "sunlight_absorbed_by_an_opaque_piece_percent": 61, "daylight_through_a_10_nm_film_percent": 71, "width_of_hyperbolic_range_eV": 0.0, "absorption_of_a_small_sphere_in_water_um2_per_um3": {"400 to 700 nm": 26, "700 to 1350 nm": 15}, "mean_interband_ε2_from_800_to_2500_nm": 15}, "ground_state": {"method": "r²SCAN", "program": "dft", "energy_above_hull_meV_per_atom": 94, "magnetic_order": "none"}, "notes_on_the_results": {"notes": ["The free electrons' plasma energy is 2.09 eV (2.1 across c and 2.0 along c). The mean ε₁ first rises through zero at 2.30 eV, but with an ε₂ of 2.6 that is too damped to count as a plasmon. With such a loss a zero counts only if its width is under a fifth of its energy, and this one's width is 0.60 eV. The lowest zero that is sharp, or has little loss, is the plasmon at 8.45 eV. By axis, the lowest plasmons are: 5.83 eV (a zero at 2.35 eV is too damped) across c and none under 8 eV (a zero at 2.00 eV is too damped) along c.", "Up to 8 eV, the mean ε₂ of the transitions between bands has local peaks of 6.1 at 3.8 eV and 2.5 at 7.3 eV. It is already over 1 at 0.3 eV, the lowest energy that is looked at, so no onset is given. A clear window, in which it stays under 1 just above the plasmon, is looked for only where the plasmon lies under 5 eV.", "At 633 nm, depending on the polarisation, it reflects 37% across c and 27% along c, a contrast of 10 points.", "Between 0.5 and 5 eV, a small sphere of it in water absorbs with its most prominent peak at 2.20 eV, where its cross-section for each volume is 41 μm² per μm³ and ε is −1.4 + 3.8i for the polarisation that absorbs most. By 5 eV that cross-section has risen further, to 93. The sphere's plasmon needs ε₁ near −3.5 and a small ε₂.", "From 4.29 eV to 4.75 eV, ε₁ is negative for one polarisation and positive for another, and that is the widest of several such stretches. But to count as hyperbolic it has to be larger in size than ε₂ in both, and no such range is 0.05 eV wide. Within that stretch it comes nearest at 4.61 eV, where ε is 0.60 + 4.8i across c and −0.60 + 5.1i along c."]}, "run_times": {"this_property": ["r²SCAN single point with independent-particle optics (9 atoms, 196 k-points, 200 bands, k·p interpolation between the k-points): 4.7 min on 4 vCPUs (Intel Xeon)."]}}